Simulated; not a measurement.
{"formula": "C6H2Cl4InN2S4", "space_group": "Cmcm", "property": "surface energy and band edges", "of": {"face": "(0 1 0)", "termination": "2 N, with 4 S at 0.73 Å and 2 Cl at 1.76 Å beneath it as cut"}, "method": {"name": "r²SCAN+rVV10 on a slab, with HSE06 for the band edges that are marked so", "program": "dft", "known_error": "Magnets with a gap are untested, and on ten faces of other crystals ionisation energies were on average 0.8 eV too low in r²SCAN and 0.4 eV off in HSE06, and up to 1.7 and 1.1 too low."}, "notes": ["The slab was started in the crystal's magnetic order, and no other was tried at the face.", "Layers, chains or molecules can stay where the learned potential left them, with forces under the limit, so the outer atoms' moves are unsure.", "The cut isn't flat, but goes round some atoms.", "The cut breaks 3.3 In–N (2.49 Å) bonds per nm², for the two new faces together.", "The slab's atoms weren't shaken in DFT, so any distortion that orders the orbitals at the face may have been missed. In our tests with a U on six faces whose ions have a choice of orbitals, shaking lowered two surface energies, by 12 and 23%.", "The slab is bare and stoichiometric. A learned potential (PET-OMat) chose its cut and starting positions, from which r²SCAN+rVV10 relaxed it, with its middle held. A reconstruction may have been missed.", "The remaining notes are on the crystal's structure and ground state.", "r²SCAN+rVV10 can choose the wrong magnetic order, or give one to a crystal that really has none."], "caution": "The crystal's structure or ground state is in some doubt; see the notes after the results.", "structure": {"cell": {"a": 8.892, "b": 10.443, "c": 13.777}, "sites": [["In", "4c", 0, 0.0183, 0.25], ["C", "8e", 0.3383, 0, 0], ["C", "16h", 0.08, 0.4047, 0.0464], ["N", "8f", 0, 0.209, 0.1418], ["H", "8e", 0.2164, 0, 0], ["S", "16h", 0.1568, 0.2785, 0.1097], ["Cl", "8f", 0, 0.1221, 0.6066], ["Cl", "8g", 0.23, 0.5582, 0.25]], "relaxed_in": "r²SCAN+rVV10", "starting_structure": "a measured one from the Crystallography Open Database", "slab": {"atoms": 152, "thickness_A": 20.9, "surface_cell": {"a": 8.89, "b": 13.78, "gamma": 90.0}}}, "values": {"surface_energy_J_per_m2": 0.19, "ionisation_energy_eV": 5.49, "electron_affinity_eV": 5.0, "ionisation_energy_hse06_eV": 5.66, "electron_affinity_hse06_eV": 4.8, "gap_at_face_eV": 0.5, "tensile_surface_stress_averaged_over_directions_N_per_m": 0.0, "outer_atoms_move_out_from_slab_middle_A": {"N": 0.11}}, "ground_state": {"method": "r²SCAN+rVV10", "program": "dft", "energy_above_hull_meV_per_atom": 249, "magnetic_order": "antiferromagnetic"}, "notes_on_the_results": {"notes": ["The remaining notes are on the crystal's structure and ground state.", "In r²SCAN+rVV10, a gap as narrow as this crystal's is often half the real one, or less."]}, "run_times": {"this_property": ["The learned potential PET-OMat, first guess at the structure, which DFT may not use (76 atoms): 21 s on 4 vCPUs (AMD EPYC).", "The learned potential PET-OMat, screening and relaxations of candidate slabs, 5 runs: from 9 s (at most 96 atoms) to 17 min (at most 200 atoms, 5 faces) on 16 vCPUs (AMD EPYC), summing to 39 min.", "r²SCAN+rVV10 relaxation in a fixed cell, 5 runs (spin-polarised, cell with vacuum): from 2.3 min (76 atoms, 6 k-points, 7 steps) to 7.5 min (152 atoms, 6 k-points, 8 steps) on 16 vCPUs (Intel Xeon), summing to 24 min.", "r²SCAN+rVV10 relaxation in a fixed cell (228 atoms, 4 k-points, spin-polarised, cell with vacuum, 6 steps): 5.2 min on 32 vCPUs (Intel Xeon).", "r²SCAN+rVV10 single point, 12 runs (spin-polarised): from 38 s (76 atoms, 36 k-points) to 7.9 min (228 atoms, 9 k-points, cell with vacuum) on 16 vCPUs (Intel Xeon), summing to 36 min.", "r²SCAN+rVV10 single point with band energies, 5 runs (spin-polarised): from 23 s (76 atoms, 8 k-points, bands at 1 k-point) to 14 min (228 atoms, 9 k-points, bands at 12 k-points, cell with vacuum) on 16 vCPUs (Intel Xeon), summing to 32 min.", "HSE06 single point with band energies (76 atoms, 4 k-points, bands at 2 k-points, spin-polarised): 70 s on 32 vCPUs (Intel Xeon).", "HSE06 single point, 2 runs (76 atoms, 4 k-points, spin-polarised, cell with vacuum): 5.1 to 7.8 min each on 16 vCPUs (Intel Xeon).", "HSE06 single point (152 atoms, 4 k-points, spin-polarised, cell with vacuum): 13 min on 32 vCPUs (Intel Xeon).", "Together these used 48 vCPU-hours.", "These runs were for 3 cuts of its faces together."]}}